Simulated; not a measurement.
{"step": "CH3OH* → CH3O* + H*", "covered_by": "hfac*, 3 in the cell, or 1.9 a nm²", "abbreviations": {"hfac": "hexafluoroacetylacetonate, C5HO2F6"}, "face": "Ir(111)", "about": "Part of a network of reactions for the thermal atomic layer deposition of Ir on itself. The slab was cut from the crystal at rev-vdW-DF2's lattice (a = 3.859 Å), and is 11.1 Å thick, with its lowest 67% of atoms held. In rev-vdW-DF2's tests of this slab with Cl, CO and an adatom, a finer k-mesh than the energies' moved an energy of adsorption by up to 0.02 eV (1.0%), a wider cell (where the site was the same) by 0.05 eV (2.3%), and more held layers by 0.06 eV (2.9%), where the percentages are of those energies' mean size.", "method": "Plane-wave PAW DFT in our DFT code. rev-vdW-DF2 made the structures and vibrations, from starts that learned potentials proposed, and r²SCAN+rVV10, optB88-vdW and RPBE are single points on those structures. optB88-vdW is close kin to rev-vdW-DF2, so their agreement shows little. RPBE has no dispersion, so it binds large fragments too weakly, to the slab and to each other. A star marks what is adsorbed. Energies are electronic, with no zero-point energy unless they say so. PET-MAD ran with D3 dispersion. The slab is Ir150, with its lowest 100 atoms held, in a cell of 1.61 nm² by 30 Å, with a dipole correction. Its k-mesh is 2×2 shifted for structures and 3×3 shifted for energies, which are extrapolated from a Gaussian smearing of 0.2 eV. Each energy had a search for lower electronic states. rev-vdW-DF2's also tested for a magnet, and the other methods have spin only where it found one. In a bond or a structure the slab's atoms are marked (s) and the layer's (l), and z is from the slab's highest atom under the layer alone. Atoms count as bonded within 1.22 times the sum of their covalent radii plus 0.1 Å, and hollows of different stacking aren't told apart. Wavenumbers are with the slab held still, so by the reduced mass the stretch of a bond to one of its atoms is too low, by up to about half where that atom is much the lighter. The layer is held still too, so the stretch of a heavy atom's bond to one of its light atoms can be several times too low. The layer's copies are spectators, and whatever the equation names is added to them. Every structure has that same count, which stay whole on the slab but are arranged anew, and its energy is taken against the layer alone, as its own search arranged it, which needn't be the lowest way. What is added can squeeze the spectators into the rest of a small cell, which can cost more than on a wide face at this coverage. Only a metal atom that is added, bare or in a complex, may bond to spectators, and not if one of its ligands is their like. Any other bond to one counts as another species, and so as another step. Whether such a layer would form, or last at a process's temperature, isn't tested here. Each reactant and product is at its lowest found, in a cell of its own with the whole layer.", "the_layer_alone_in_rev-vdW-DF2": {"copies_by_their_bonds": {"C to 1 Ir (×2); O to 1 Ir (×2)": 3}}, "search": "The learned potential PET-MAD began 18 scans and 40 guesses with the bonds half made, tried tops in 64 further arrangements of the spectators, and refined the lowest. DFT tried 3 of its lowest paths, and a lower one may exist. Moves between sites, of the spectators too, are taken to be faster than the step.", "known_errors": ["Against 15 barriers of small molecules on Ru, Rh, Ir and NiAl, derived from measurements (three are those of functionals that match molecular beams, one of them RPBE), the mean absolute error was 0.41 eV (46% of the mean size) in rev-vdW-DF2, 0.50 (55%) in r²SCAN+rVV10, 0.35 (39%) in optB88-vdW and 0.16 (18%) in RPBE. On average rev-vdW-DF2 put the 7 from the gas 0.56 eV (77%) too low, the 5 splittings on the surface 0.29 eV (31%) too low and the 3 recombinations 0.28 eV (22%) too high. In rev-vdW-DF2, 29 differences between them of over 0.2 eV (0.87 on average) were 58% off, and 86% had the right sign. So rev-vdW-DF2 missed our pass mark (0.2 eV and 25%, with differences under 50% off and 85% right in sign). RPBE met it. Trends between faces are barely tested. No measured case had a halogen, a precursor or a large ligand, or was on Mo or a silicide.", "That check is of clean faces. Among spectators only two values were checked, water's binding among O on Ru and CO's barrier to burning among O on Rh (with 0.44 of a layer, against the measured 0.5), and the mean absolute error was 0.18 eV (20% of the mean size) in rev-vdW-DF2, 0.33 (37%) in r²SCAN+rVV10, 0.18 (21%) in optB88-vdW and 0.27 (30%) in RPBE. These are too few for a pass.", "A lower arrangement may exist. A fragment that is no step's reactant has seldom had such a start.", "Of 161 random states and tops on covered faces, a search twice as long from another seed found one lower by over 0.1 eV for 29 (18%), by 1.12 eV at most, and only a higher one for 25. It found one for 1 of the 2 that had none.", "In 14 random cases with no spin in the narrower cells, VASP's r²SCAN+rVV10 gave the saddles' heights over their two ends within 0.008 eV of this program's on average (1.0% of their mean size), and 0.04 eV at worst."], "outcome": "The top is a saddle that was converged on DFT's forces, with a negative curvature along its mode. DFT relaxations from its two sides gave the structures before and after it. Those could stop at 0.05 eV/Å, so either may be a shelf and no true minimum.", "top_above_the_reactants_eV": {"covered": {"rev-vdW-DF2": 1.03, "r²SCAN+rVV10": 1.11, "optB88-vdW": 1.1}, "clean": {"rev-vdW-DF2": 0.7, "r²SCAN+rVV10": 0.77, "optB88-vdW": 0.73, "RPBE": 0.81}}, "top_above_the_free_molecule_eV": {"covered": {"rev-vdW-DF2": 0.11, "r²SCAN+rVV10": -0.11, "optB88-vdW": 0.1, "RPBE": 1.47, "range": "1.58 eV, 353% of their mean size (0.22 eV without RPBE)", "signs": "differ"}, "clean": {"rev-vdW-DF2": 0.0, "r²SCAN+rVV10": -0.13, "optB88-vdW": 0.01, "RPBE": 0.77}}, "top_above_the_products_eV": {"covered": {"rev-vdW-DF2": 0.69, "r²SCAN+rVV10": 0.71, "optB88-vdW": 0.74, "RPBE": 0.97, "range": "0.28 eV, 36% of their mean size (0.05 eV without RPBE)"}, "clean": {"rev-vdW-DF2": 0.55, "r²SCAN+rVV10": 0.67, "optB88-vdW": 0.56, "RPBE": 0.44}}, "reaction_energy_eV": {"covered": {"rev-vdW-DF2": 0.34, "r²SCAN+rVV10": 0.41, "optB88-vdW": 0.36, "signs": "agree"}, "clean": {"rev-vdW-DF2": 0.16, "r²SCAN+rVV10": 0.09, "optB88-vdW": 0.17, "RPBE": 0.36}}, "rise_of_the_top_from_the_clean_face_eV": {"rev-vdW-DF2": 0.12, "r²SCAN+rVV10": 0.02, "optB88-vdW": 0.1, "RPBE": 0.71, "range": "0.69 eV, 291% of their mean size (0.10 eV without RPBE)", "signs": "too near zero to tell"}, "rates": {"about": "By transition-state theory, at kT/h over the highest in free energy of the top and the two sides, with no tunnelling, diffusion or count of equivalent paths. Where two fragments meet, a constant is per site, and is to be multiplied by both coverages. The adsorbate's atoms vibrate harmonically on a rigid slab, with imaginary modes and those under 50 cm⁻¹ raised to that, which understates the entropy of what is loosely bound. They leave out the layer's own vibrations and the entropy of its arrangements.", "°C": [200, 300, 400], "forward": {"rev-vdW-DF2_zero_point_change_to_the_top_eV": -0.21, "rev-vdW-DF2_prefactor_over_the_top_at_300_°C_per_s": "3.3e+12", "log10_rate_constant_per_s": {"rev-vdW-DF2": [3.8, 5.3, 6.4], "r²SCAN+rVV10": [2.9, 4.6, 5.8], "optB88-vdW": [3.0, 4.7, 5.9], "RPBE": [1.9, 3.8, 5.2], "range": [1.9, 1.5], "range_without_RPBE": [0.9, 0.7, 0.6]}}, "backward": {"rev-vdW-DF2_zero_point_change_to_the_top_eV": -0.09, "rev-vdW-DF2_prefactor_over_the_top_at_300_°C_per_s": "5.9e+12", "log10_rate_constant_per_s": {"rev-vdW-DF2": [6.3, 7.5, 8.3], "r²SCAN+rVV10": [6.1, 7.3, 8.2], "optB88-vdW": [5.8, 7.1, 7.9], "RPBE": [3.4, 5.0, 6.2], "range": [2.9, 2.5, 2.1], "range_without_RPBE": [0.5, 0.4, 0.4]}}, "from_the_gas": {"about": "Of an ideal gas that is trapped at every collision, and then either leaves or takes this step, on 15 sites a nm². It assumes a free way to where the path begins, which may be a ready hole in the layer, so the real chance may be orders of magnitude lower.", "collisions_per_site_and_s_at_10_Pa": [14000.0, 13000.0, 12000.0], "log10_chance_per_collision_if_the_way_in_is_free": {"rev-vdW-DF2": [-4.2, -4.1, -4.1], "r²SCAN+rVV10": [-1.8, -2.2, -2.4], "optB88-vdW": [-4.1, -4.0, -4.0], "RPBE": [-18.7, -16.1, -14.2], "range": [16.9, 13.9, 11.8], "range_without_RPBE": [2.4, 1.9, 1.7]}}}, "in_rev-vdW-DF2": {"apart": {"CH3OH*": "O to 1 Ir", "CH3O*": "O to 3 Ir", "H*": "H to 1 Ir"}, "along_the_path": {"before": {"eV_against_the_top_on_the_structures_mesh": -0.75, "parting_O5–H6_Å": 0.98, "bonded": "O to 1 Ir"}, "top": {"eV_against_the_top_on_the_structures_mesh": 0.0, "parting_O5–H6_Å": 1.45, "bonded": "O to 1 Ir; H to 1 Ir"}, "after": {"eV_against_the_top_on_the_structures_mesh": -0.44, "parting_O5–H6_Å": 2.66, "bonded": "O to 1 Ir; H to 1 Ir"}}, "at_the_top": {"bonds_to_the_slab_Å": {"O5–Ir(s)": [2.09], "H6–Ir(s)": [1.75]}, "own_bonds_Å": {"C1–H2": 1.1, "C1–H3": 1.11, "C1–H4": 1.1, "C1–O5": 1.42}, "bader_charge_e": -0.14, "bader_charges_e": {"C1": 0.47, "H2": 0.03, "H3": 0.02, "H4": 0.05, "O5": -0.92, "H6": 0.21}, "work_function_eV": {"the_layer_alone": 6.14, "with_it": 6.0}, "wavenumbers_cm-1": "970i 97 143 248 256 293 404 739 968 1091 1113 1158 1383 1392 1409 2776 2932 2995", "to_the_nearest_spectators_Å": ["O5–H(l) 2.23", "H4–F(l) 2.72", "H3–O(l) 2.78"], "structure_Å": "C1 0.00 0.00 2.76; H2 -0.80 0.76 2.73; H3 -0.41 -0.96 2.37; H4 0.34 -0.15 3.80; O5 1.12 0.43 1.99; H6 1.79 -0.71 1.40; Ir(s) 0.83 0.84 -0.04; Ir(s) 2.24 -1.50 -0.09; H(l) 2.58 2.02 2.55; F(l) 1.02 -2.70 4.45; O(l) -3.05 -1.77 2.02"}}, "notes": ["Some of the clean face's values are from a cell of another width.", "In RPBE the reactant lies above the free molecule at this structure, so barriers and rates from that state mean little there."], "doubts": ["The barrier to getting through the layer from the gas has no estimate here, and may be what limits this step."], "run_times": ["a search for a fragment's layers with the learned potential PET-MAD (234 atoms): 5,997 s on 16 vCPUs (AMD EPYC).", "anneals by molecular dynamics, and relaxations with a learned potential, and not DFT (192 atoms): 169 s on one shared H100.", "relaxations with a learned potential, and not DFT (192 atoms): 3 s on one shared H100.", "rev-vdW-DF2 relaxation of a slab in our DFT code, 4 runs (192 atoms): 476 to 725 s each on 16 vCPUs (AMD EPYC).", "a run of our DFT code that needed more memory, 3 runs (192 to 198 atoms): 390 to 481 s each on 16 vCPUs (AMD EPYC).", "a run of our DFT code that needed more memory (192 atoms): 1,212 s on 32 vCPUs (AMD EPYC).", "rev-vdW-DF2 single point on a slab in our DFT code, with a search for lower electronic states (192 atoms): 1,584 s on 60 vCPUs (Intel Xeon).", "a search for a fragment's poses with the learned potential PET-MAD (156 atoms): 362 s on 16 vCPUs (AMD EPYC).", "a search for a step's saddles with the learned potential PET-MAD, 2 runs (156 to 198 atoms): 1,888 to 3,572 s each on 16 vCPUs (AMD EPYC, Intel Xeon).", "a search for a fragment's poses among spectators with the learned potential PET-MAD (198 atoms): 1,275 s on 16 vCPUs (AMD EPYC).", "rev-vdW-DF2 search for a saddle and its ends in our DFT code, with the learned potential PET-MAD choosing the steps (198 atoms): 4,109 s on 16 vCPUs (Intel Xeon).", "rev-vdW-DF2 single point on a slab in our DFT code, with a search for lower electronic states, 2 runs (192 to 198 atoms): 807 to 1,171 s each on 32 vCPUs (AMD EPYC).", "r²SCAN+rVV10 single point on a slab in our DFT code, with a search for lower electronic states, 2 runs (192 to 198 atoms): 1,039 to 1,478 s each on 16 vCPUs (AMD EPYC, Intel Xeon).", "optB88-vdW single point on a slab in our DFT code, with a search for lower electronic states, 2 runs (192 to 198 atoms): 357 to 537 s each on 16 vCPUs (AMD EPYC, Intel Xeon).", "RPBE single point on a slab in our DFT code, with a search for lower electronic states, 2 runs (192 to 198 atoms): 236 to 304 s each on 16 vCPUs (AMD EPYC).", "rev-vdW-DF2 single point on a slab in our DFT code, with a search for lower electronic states (192 atoms): 203 s on 16 vCPUs (AMD EPYC).", "rev-vdW-DF2 force constants of an adsorbate by finite differences in our DFT code (198 atoms): 2,033 s on 16 vCPUs (AMD EPYC)."]}